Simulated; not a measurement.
{"material": "amorphous Hf₃₆Ta₃₃Si₃₁ oxide", "family": "amorphous high-κ oxides", "design": {"base": "Ta", "second": "Si", "second_percent": 31, "third": "Hf", "third_percent": 36, "fourth": null, "fourth_percent": 0, "nitrogen": 0}, "nominal_atomic_percent": {"Hf": 11.37, "O": 68.4, "Si": 9.79, "Ta": 10.43}, "method": "The learned potential PET-MAD-S 1.6 cooled 6 melts of about 99 atoms (starting temperature 4400 to 4500 K) at 96 to 99 K/ps, with its pressure corrected to DFT's, to 45% of their starting temperature, and then to 300 K in a few ps. r²SCAN+rVV10 then relaxed each glass's atoms and volume at 0 K. Springs kept the hot anions from pairing. So fast a quench leaves more disorder than a real glass has, and the composition may really crystallise or unmix. VASP then calculated the cells in r²SCAN+rVV10 at one k-point, without spin. A cell counts as relaxed if no force is over 0.15 eV/Å. A learned potential proposes how the ions follow a strain or a field, and directions in which it slides are pinned. That can leave one cell's modulus a fifth too high. The moduli are Voigt's averages, an upper bound. Neighbours are counted within 1.32 times the cation's usual distance to its three nearest anions, and their means are over the cations. The mean bond length averages each kind of bond's median. The formation energy is from the elements' crystals and molecules, whose runs had their own cutoff and k-meshes, with no correction. The electrons' responses are plain r²SCAN's. The spectrum is of independent electrons on a finer mesh, with the empty bands raised by HSE06's shift. Tauc's line is fitted where α is 30,000 to 200,000 per cm, and no gap is given where it ends well below the cells' lowest transitions. The index is at 633 nm, from ε∞ in a finite field, with that spectrum's dispersion.", "check_against_measurements": {"summary": "Against measurements on dense films and bulk glasses of oxides and oxynitrides, this method's mean error, and its root-mean-square error in a change, were: density 1% low and 5% (45 cases); Young's modulus 18% low and 21% (29 cases); index 1% high and 3% (34 cases); dielectric constant κ 3% low and 37% (76 cases); Tauc gap 13% low and 23% (31 cases, and 1 with no value). Over amorphous materials of all sorts, they were 1% high and 2% for 50 bond lengths, and 1% high and 13% for 53 coordination numbers. No formation energy or thermal conductivity was compared.", "properties": {"density": {"bar": "met", "least_change_taken_as_resolved": "12%"}, "Young's modulus": {"bar": "missed, with an error in a change of 21% (23% among films), against a bar of 11% and 64% for predicting no change", "least_change_taken_as_resolved": "26%"}, "refractive index": {"bar": "missed, with an error in a change of 4.1% among films, against a bar of 3.5% and 19% for predicting no change", "least_change_taken_as_resolved": "7%"}, "dielectric constant κ": {"bar": "missed, with an error in a change of 37% (45% among films), against a bar of 15% and 90% for predicting no change", "least_change_taken_as_resolved": "57%"}, "Tauc gap": {"bar": "missed, with an error in a change of 23%, against a bar of 9% and 39% for predicting no change", "least_change_taken_as_resolved": "26%"}, "mean bond length": {"bar": "missed, with an error in a change of 2.7% among films, against a bar of 2% and 22% for predicting no change", "least_change_taken_as_resolved": "4%"}, "mean coordination number": {"bar": "missed, with an error in a change of 13% (15% among films), against a bar of 10% and 69% for predicting no change", "least_change_taken_as_resolved": "17%"}}}, "density_g_per_cm3": {"mean": 6.42, "standard_error": 0.131, "cells": 6}, "youngs_modulus_gpa": {"mean": 91.815, "standard_error": 4.88, "cells": 6}, "refractive_index": {"mean": 1.883, "standard_error": 0.018, "cells": 4}, "static_dielectric_constant": {"mean": 11.493, "standard_error": 0.466, "cells": 4}, "tauc_gap_ev": {"mean": 5.031, "standard_error": 0.075, "cells": 4}, "mean_coordination": {"mean": 5.299, "standard_error": 0.063, "cells": 6}, "mean_bond_length_angstrom": {"mean": 1.933, "standard_error": 0.007, "cells": 6}, "formation_energy_ev_per_atom": {"mean": -3.217, "standard_error": 0.007, "cells": 6}, "reuss_lower_bound_on_youngs_modulus_gpa": 77.642, "neighbours": {"Hf": {"O": {"number": 6.09, "median_distance_angstrom": 2.093}}, "O": {"Hf": {"number": 1.007, "median_distance_angstrom": 2.093}, "Si": {"number": 0.575, "median_distance_angstrom": 1.627}, "Ta": {"number": 0.864, "median_distance_angstrom": 1.952}}, "Si": {"O": {"number": 4.017, "median_distance_angstrom": 1.627}}, "Ta": {"O": {"number": 5.645, "median_distance_angstrom": 1.952}}}, "spectrum": {"note": "Near and below the gap it includes the defect states that so fast a quench leaves.", "photon_energy_ev": [4.0, 4.5, 5.0, 5.5, 6.0, 6.5, 7.0, 7.5, 8.0], "epsilon_2": [0.0, 0.0, 0.047, 0.296, 1.111, 2.14, 2.983, 3.449, 3.556]}, "notes_on_the_results": {"remarks": ["HSE06's highest filled and lowest empty levels at Γ, which may be a defect's, lie 5.03, 5.21, 4.77, 4.79 eV apart in the cells. It puts the six levels on each side of the gap 1.10 eV further apart, on average, than r²SCAN does.", "Tauc's line is fitted to the cells' mean r²SCAN spectrum of independent electrons, raised by that much, where α is 30,000 to 200,000 cm⁻¹. α first reaches 10,000 cm⁻¹ at 5.20 eV and 100,000 cm⁻¹ at 5.85 eV.", "The cells' own indices are 1.883, 1.831, 1.917, 1.899, and those cells' mean density is 6.342 g/cm³."]}, "run_times": ["melt and quench on the learned potential PET-MAD-S 1.6 (with VASP's single points, to correct its pressure), 6 runs (98 to 102 atoms): 6,591 to 7,870 s each on 4 vCPUs (AMD EPYC).", "r²SCAN+rVV10 relaxation in VASP, 6 runs (98 to 102 atoms): 286 to 1,588 s each on 16 vCPUs (AMD EPYC, Intel Xeon).", "r²SCAN response to a field in VASP, 4 runs (98 atoms): 1,464 to 3,161 s each on 16 vCPUs (AMD EPYC, Intel Xeon).", "r²SCAN+rVV10 force constants in VASP, 4 runs (98 atoms): 541 to 986 s each on 16 vCPUs (AMD EPYC).", "r²SCAN+rVV10 elastic constants in VASP, 6 runs (98 to 102 atoms): 889 to 1,828 s each on 16 vCPUs (AMD EPYC).", "HSE06 levels in VASP, 4 runs (98 atoms): 165 to 360 s each on 16 vCPUs (AMD EPYC).", "r²SCAN optical spectrum in VASP, 4 runs (98 atoms): 536 to 807 s each on 16 vCPUs (AMD EPYC, Intel Xeon)."]}